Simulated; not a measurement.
{"formula": "LuHO", "space_group": "F-43m", "property": "relaxed structure and formation energy", "method": {"name": "r²SCAN", "program": "dft", "known_error": "On oxides and halides in our tests, it missed measured formation enthalpies by 0.07 eV per atom and volumes by 1% on average. Its competing phases and elements may have used any of our builds. Put on one zero, their energies agreed within 0.13 meV per atom in nine of ten, but about one magnetic run in fifty ended in another state."}, "notes": ["A learned potential took the relaxation's first steps, and DFT finished it. No distortion of lower symmetry was looked for, except any that an order of spins or orbitals brings, so the crystal may be unstable against one.", "The hull is built from a list of measured and predicted phases of these elements, in the same method. Most of those were relaxed by a learned potential and then loosely by DFT, which in a few left the potential's cell as it was.", "The formation energy leaves out zero-point energy, which matters with so much hydrogen.", "The formation energy is relative to hcp Lu (ferromagnetic in r²SCAN, unlike the real metal; the moments lower that metal by about 25 meV per Lu atom), O₂ molecules and H₂ molecules.", "The gap in r²SCAN is typically 20 to 30% too narrow, by our tests."], "caution": "Some of these results are doubtful; see the notes after them.", "structure": {"cell": {"a": 5.143}, "sites": [["Lu", "4a", 0, 0, 0], ["O", "4c", 0.25, 0.25, 0.25], ["H", "4d", 0.75, 0.75, 0.75]], "relaxed_in": "r²SCAN", "before_relaxation": {"source": "a calculated one from the Alexandria database", "space_group": "F-43m", "cell": {"a": 5.147}, "sites": [["Lu", "4a", 0, 0, 0], ["O", "4c", 0.25, 0.25, 0.25], ["H", "4d", 0.75, 0.75, 0.75]]}}, "values": {"formation_energy_eV_per_atom": -2.47, "energy_above_hull_meV_per_atom": 0, "cohesive_energy_eV_per_atom": 5.64, "band_gap_eV": 4.08, "gap_is_direct": false, "least_direct_gap_eV": 4.55, "density_g_per_cm3": 9.37, "volume_Å3_per_atom": 11.33, "magnetic_order": "none", "dimensions_of_bonding": 3, "is_polar": false, "nearest_neighbours_Å": {"Lu–H": 2.23, "Lu–O": 2.23}, "neighbours": {"Lu": "4 O at 2.23 Å and 4 H at 2.23 Å [LuO₄H₄ cube]", "O": "4 Lu at 2.23 Å", "H": "4 Lu at 2.23 Å"}, "shortest_distances_of_other_pairs_Å": {"Lu–Lu": 3.64}, "lowest_mixture_of_other_formulas": [{"formula": "Lu2O3", "space_group": "Ia-3", "share_of_atoms": 0.556, "formation_energy_eV_per_atom": -3.86, "structure_is_from": "the Materials Project"}, {"formula": "LuH3", "space_group": "P-3c1", "share_of_atoms": 0.444, "formation_energy_eV_per_atom": -0.685, "structure_is_from": "the Materials Project"}], "energy_above_that_mixture_meV_per_atom": -21}, "notes_on_the_results": {"notes": ["Through its 4 O and 4 H, Lu shares edges with 12 Lu.", "Another structure of this formula, one built by analogy with a form of NdOH, in space group P4/nmm, lies 18 meV per atom above the crystal.", "Not all of this formula's structures in our list were calculated, and another may lie nearer to the crystal in energy than the one that is 18 meV per atom higher.", "The relaxed crystal is itself among the listed phases, one from Alexandria.", "No moments survive from a start with parallel spins.", "The band gap is indirect, from a point near k = (0.37, 0.37, 0.37) to a point near k = (0.51, 0, 0). The least direct gap lies at a point near k = (0.51, 0, 0). Here k is in the reciprocal axes of the conventional cell."]}, "run_times": {"relaxation_and_ground_state": ["The learned potential PET-MAD, first guess at the structure, which DFT may not use (3 atoms): 9 s on 4 vCPUs (AMD EPYC).", "r²SCAN single point, 2 runs (3 atoms): 3 s (7×7×7 k-mesh, spin-polarised) and 6 s (10×10×10 k-mesh) on 4 vCPUs.", "r²SCAN relaxation (3 atoms, 7×7×7 k-mesh, 4 steps): 6 s on 4 vCPUs (Intel Xeon).", "r²SCAN single point with band energies, 2 runs (3 atoms, 7×7×7 k-mesh): 5 s (bands at 14 k-points) and 6 s (bands at 70 k-points) on 4 vCPUs (Intel Xeon).", "Together these used 2.3 vCPU-minutes."]}}